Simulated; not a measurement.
{"formula": "CaLaRu2Si4", "space_group": "Pm", "property": "orbital make-up of the electronic states", "method": {"name": "r²SCAN, with Löwdin's projections of the states", "program": "our DFT code", "known_error": "In our tests on 61 crystals, our DFT code and VASP agreed within 0.05 eV on a centre and 1 point on a share nine times in ten, but another choice of orbitals often changes a share by 10 to 60% of itself, and typically moves a centre by 0.1 eV, or by 0.3 for an early metal's d and 0.7 for a metal's p."}, "notes": ["Our DFT code projects the states on free atoms' orbitals, made orthogonal by Löwdin's method, and our own script averages over energy, so counts and shares are approximate.", "A shell's centre is the mean energy of the middle 80% of its filled states, over all its element's atoms, and its marks are the means around their 10% and 90% points. Its count includes its share of the bonds, so a formally empty shell has one too.", "Energies are from the Fermi level, and states are counted down to −12 eV, or −17 for La 5d and Si 3p. A shell may have gaps between its marks, so its centre is a mean and needn't be a level. Weight in a distant band can pull a mark far out, and the centre too.", "Densities of states are of both spins, and are converged to about 5%, except beside narrow peaks and in dips. Those at the Fermi level are averaged over about 0.1 eV, so beside a steep edge they take in its tail.", "The rest of the states lies in shells that aren't named, such as most elements' outer s, or in no orbital, as between the atoms. Most metals' empty p shells aren't projected on, so their neighbours' counts and shares take in part of that weight.", "The empty d shell of Ca is projected on for the shares, and not for the counts.", "The d shells of Ca and La are wide enough to take in part of the neighbours' states, so their weight in the filled states and at the Fermi level can be too high.", "The f shell of La is empty in the free atom, so its count is mixed in from other states, and its weight in the filled states and at the Fermi level depends much on the projection."], "values": {"filled_shells": {"La 5d": {"electrons_per_atom": 2.3, "centre_eV": -2.62, "lower_mark_eV": -7.9, "upper_mark_eV": -0.4}, "La 4f": {"electrons_per_atom": 0.2, "centre_eV": -1.89, "lower_mark_eV": -5.7, "upper_mark_eV": -0.2}, "Ru 4d": {"electrons_per_atom": 7.6, "centre_eV": -2.65, "lower_mark_eV": -5.3, "upper_mark_eV": -0.8}, "Si 3p": {"electrons_per_atom": 2.9, "centre_eV": -3.4, "lower_mark_eV": -7.2, "upper_mark_eV": -1.0}}, "states_at_the_fermi_level_per_eV_per_atom": 0.33, "mean_states_per_eV_per_atom_in_ranges_from_the_fermi_level": {"−1.5 to 0 eV": 0.57, "−0.3 to 0 eV": 0.44, "0 to 0.3 eV": 0.31, "0 to 1.5 eV": 0.41}, "shares_at_the_fermi_level_percent": {"Ru 4d": 33, "Si 3p": 27, "La 5d": 17, "Ca 3d": 9, "La 4f": 2, "the rest": 11}, "states_at_the_fermi_level_per_eV_per_atom_of_its_element": {"Ca 3d": 0.24, "La 5d": 0.45, "La 4f": 0.063, "Ru 4d": 0.44, "Si 3p": 0.18}}, "structure": {"cell": {"a": 4.532, "b": 4.041, "c": 8.321, "beta": 102.53}, "sites": [["Ca", "1a", 0, 0, 0], ["La", "1b", 0.1692, 0.5, 0.3981], ["Ru", "1a", 0.7042, 0, 0.5903], ["Ru", "1b", 0.4647, 0.5, 0.8148], ["Si", "1a", 0.253, 0, 0.6974], ["Si", "1a", 0.6202, 0, 0.2908], ["Si", "1b", 0.5507, 0.5, 0.1084], ["Si", "1b", 0.9153, 0.5, 0.7118]], "relaxed_in": "r²SCAN", "starting_structure": "a calculated one from the Open Quantum Materials Database"}, "ground_state": {"method": "r²SCAN", "program": "our DFT code", "energy_above_hull_meV_per_atom": 4, "magnetic_order": "none"}, "notes_on_the_results": {"notes": ["Within 1.5 eV of the Fermi level the density of states, per eV and atom and averaged over about 0.1 eV, is highest (0.89) at +1.45 eV. Within 1.5 eV of the Fermi level it is lowest (0.23) at +1.10 eV."]}, "run_times": {"this_property": ["Our DFT code, r²SCAN single point with density of states, 2 runs (8 atoms, 360 k-points, 1,920-point k-mesh for the density of states): 44 to 55 s each on 16 vCPUs (AMD EPYC).", "Of these, the runs added for the analysis of the shells (methods run: r²SCAN) used 15 vCPU-minutes.", "Of these, the runs added for the analysis of the Fermi level (methods run: r²SCAN) used 12 vCPU-minutes.", "A calculation may also rest on runs that weren't added for it."]}}